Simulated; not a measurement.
{"material": "Pm-3m BaZrO₃(100) on Fm-3m TiC(100)", "what": "A dielectric film's permittivity, and the inverse capacitance of its ideal interface, calculated in r²SCAN+rVV10", "check_against_measurements": "The interface capacitance from this method failed its check against measurements, so it is only an ideal, abrupt interface's and shouldn't be taken for a real device's. On six measured capacitors it did worse than guessing, being about 60 m²/F too low for two of amorphous Al₂O₃, for which sapphire stood in, and from 7 too low to 9 too high for the others. The permittivities were far better than guessing, but also missed the bars that were set beforehand: the static one through a few crystals with soft modes, and the electronic one narrowly.", "cell": {"method": "Both lattices are from r²SCAN+rVV10 in VASP, and the electrode is strained to fit the film. This is the pair's smallest fit, whose faces needn't be those that would grow. The learned potential PET-MAD, with D3's dispersion, relaxed 32 placings and chose the endings and how the two lie. r²SCAN+rVV10 in our DFT code then relaxed the stack to 0.01 eV/Å, within any symmetry that it nearly had, and with the electrode's last 3 Å held where that potential left it. The DFT runs have no spin. It wasn't searched for unstable modes, and nothing tests whether the two would react.", "film": {"bulk_lattice_lengths_A": [4.195, 4.195, 4.195], "atoms": 30, "thickness_between_outer_atoms_A": 23.1, "plane_at_the_interface_before_relaxing": "1 Zr and 2 O"}, "electrode": {"bulk_lattice_lengths_A": [4.326, 4.326, 4.326], "atoms": 20, "thickness_between_outer_atoms_A": 8.9, "plane_at_the_interface_before_relaxing": "2 Ti and 2 C", "strain_in_the_plane": "−3.0% and −3.0%"}, "shortest_distance_across": "2.24 Å, from the electrode's Ti to the film's O"}, "definitions": "The permittivity is along the film's normal. For a film of thickness t, 1/C per area is t/(ε ε₀) plus this one interface's inverse capacitance, and a capacitor's other interface adds its own. t counts from where the film would begin if all its atoms had the density of its middle, and each Å by which that plane is moved into the film adds 11.29/ε m²/F. A negative value only means that the film acts thinner than t. The added oxide thickness is the same quantity in Å of SiO₂. The electrode's imperfect screening is included. A small part of that, the Fermi level's rise within its bands, was worked out from its levels outside the program. Here t counts from 0.97 Å above the electrode's highest atom. Our DFT code's own output counts t from the input's dielectric_boundary, midway between the two sides, and lacks that small part, so it prints another value.", "with_relaxed_ions": {"method": "r²SCAN+rVV10, on 6×6 k-points with 0.15 eV of Gaussian smearing. A charged sheet over the film draws in 3×10¹² electrons per cm², and the values come from a straight line through the potential's change in the film. The ions relax in its field, at 0 K, with the film free along its normal and in shear but clamped in its plane. Constant forces cancel those that the first relaxation left.", "program": "Our DFT code (PAW, 500 eV)", "known_error": "The permittivity was a median of 4% from measurements at room temperature, on 39 crystals, but four of the five measured above 30 came out 18 to 110% too high. The inverse capacitance failed its check, and in trials on about 40 stacks a thicker film, a tighter relaxation or an electrode's finer k-mesh moved it by up to 0.8 m²/F, but for one that then fell into another structure. Along one direction, this crystal's permittivity was 37% too high in a stack and 42% in the bulk.", "warnings": ["Some of these results are doubtful; see the notes after them."], "errors_from_the_lines_bend_and_any_leak_alone": {"permittivity": 0.8, "inverse_capacitance_m2_per_F": 0.05}, "static_permittivity": 49.0, "inverse_interface_capacitance_m2_per_F": 1.2, "added_oxide_thickness_A": 0.4, "notes_on_the_results": {"warnings": ["The gate stack's results may be inaccurate because the permittivity varies by 1.6% near the middle of the film. Use a thicker film of one material.", "So high a permittivity rests on a soft mode, and is very sensitive to the lattice and the temperature."]}}, "with_frozen_ions": {"method": "r²SCAN+rVV10, on 6×6 k-points with 0.15 eV of Gaussian smearing. A charged sheet over the film draws in 3×10¹² electrons per cm², and the values come from a straight line through the potential's change in the film. The ions are frozen.", "program": "Our DFT code (PAW, 500 eV)", "known_error": "The permittivity was 5% too high on average, against 36 measured crystals. This inverse capacitance wasn't compared with measurements. A k-mesh twice as fine moved it by up to 0.3 m²/F on ten electrodes. VASP repeated it within 0.5 on five of the six stacks that had a value in both codes.", "errors_from_the_lines_bend_and_any_leak_alone": {"permittivity": 0.008, "inverse_capacitance_m2_per_F": 0.06}, "electronic_permittivity": 4.51, "inverse_interface_capacitance_m2_per_F": 0.2, "added_oxide_thickness_A": 0.1}, "bulk_crystal": {"method": "The dielectric response of the film's bulk crystal in r²SCAN+rVV10, along the film's normal, at 0 K and in a fixed cell", "program": "our DFT code", "known_error": "Against measurements, the electronic value was 5% too high on average (41 crystals). The static one was a median of 5% off (43), but up to 60% too high where a mode is soft, and over three times too high in rutile.", "pressure_at_this_lattice_GPa": -0.2, "static_permittivity": 50.1, "electronic_permittivity": 4.51}, "structure": {"about": "As relaxed above. The first 30 atoms are the film's.", "cell_in_the_plane_A": [[4.195, 0.0], [0.0, 4.195]], "symbols": "Ba O Zr O O Ba O Zr O O Ba O Zr O O Ba O Zr O O Ba O Zr O O Ba O Zr O O Ti C Ti C Ti C Ti C Ti C Ti C Ti C Ti C Ti C Ti C", "positions_A": "0.00 0.00 39.98; 2.10 2.10 40.13; 2.10 2.10 38.09; 4.19 2.10 38.06; 2.10 4.20 38.06; 0.00 4.20 35.91; 2.10 2.10 35.94; 2.10 2.10 33.86; 0.00 2.10 33.85; 2.10 0.00 33.85; 0.00 0.00 31.75; 2.10 2.10 31.75; 2.10 2.10 29.66; 0.00 2.10 29.66; 2.10 0.00 29.66; 0.00 0.00 27.56; 2.10 2.10 27.56; 2.10 2.10 25.47; 0.00 2.10 25.46; 2.10 0.00 25.46; 0.00 0.00 23.36; 2.10 2.10 23.37; 2.10 2.10 21.28; 0.00 2.10 21.27; 2.10 4.20 21.27; 0.00 4.20 19.12; 2.10 2.10 19.18; 2.10 2.10 17.11; 0.00 2.10 17.04; 2.10 0.00 17.04; 0.00 2.10 6.11; 0.00 0.00 6.00; 0.00 0.00 8.24; 4.19 2.10 8.22; 0.00 2.10 10.42; 4.19 0.00 10.40; 4.19 0.00 12.62; 4.19 2.10 12.62; 0.00 2.10 14.80; 4.19 0.00 14.76; 2.10 0.00 6.11; 2.10 2.10 6.00; 2.10 2.10 8.24; 2.10 0.00 8.22; 2.10 0.00 10.42; 2.10 2.10 10.41; 2.10 2.10 12.60; 2.10 0.00 12.62; 2.10 0.00 14.80; 2.10 2.10 14.85"}, "run_times": ["structure search with the learned potential PET-MAD and D3 (50 atoms): 130 s on 16 vCPUs (AMD EPYC).", "r²SCAN+rVV10 relaxation of the stack in our DFT code (50 atoms): 36 s on 16 vCPUs (AMD EPYC).", "r²SCAN+rVV10 gating of the stack with frozen ions in our DFT code (50 atoms): 77 s on 16 vCPUs (AMD EPYC).", "r²SCAN+rVV10 gating of the stack with relaxed ions in our DFT code (50 atoms): 310 s on 16 vCPUs (AMD EPYC).", "r²SCAN+rVV10 dielectric response of the bulk crystal in our DFT code (5 atoms): 16 s on 16 vCPUs (AMD EPYC)."]}